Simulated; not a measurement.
{"formula": "Cs3Ba2PuO6", "space_group": "C2/m", "property": "orbital make-up of the electronic states", "method": {"name": "r²SCAN+U (U = 1 eV on Pu), with Löwdin's projections of the states", "program": "dft", "known_error": "We haven't tested it with a U on an f shell, and without a U another choice of orbitals often changes a share by 10 to 60% of itself, and typically moves a centre by 0.1 eV, or by 0.3 for an early metal's d and 0.7 for a metal's p."}, "notes": ["The DFT code projects the states on free atoms' orbitals, made orthogonal by Löwdin's method, and our own script averages over energy, so counts and shares are approximate.", "A shell's centre is the mean energy of the middle 80% of its filled states, over all its element's atoms, and its marks are the means around their 10% and 90% points. Its count includes its share of the bonds, so a formally empty shell has one too.", "What a shell has below the lowest energy that is counted, as in the 2s bands of N, O and F, is left out, so its count can be short.", "Energies are from the valence-band top, and states are counted down to −12 eV, or −17 for Cs 5p and Ba 5p. A shell may have gaps between its marks, so its centre is a mean and needn't be a level. Weight in a distant band can pull a mark far out, and the centre too.", "The U lowers the filled states of the shell that it acts on and raises the empty ones, so these figures depend on its size.", "In reality the 5f states of Pu are much changed by spin–orbit coupling and by correlation, which are left out, so their figures are only a rough guide.", "The shares of the highest filled and the lowest empty state are means over any states that are degenerate with them. Those within 0.3 eV can differ, since a flatter band nearby can outweigh that state.", "The rest of the states lies in shells that aren't named, such as most elements' outer s, or in no orbital, as between the atoms. Most metals' empty p shells aren't projected on, so their neighbours' counts and shares take in part of that weight.", "The empty d shell of Ba is projected on for the shares, and not for the counts.", "The empty d shell of Cs isn't projected on, so the other atoms' shares take in part of that weight.", "The d shells of Ba and Pu are wide enough to take in part of the neighbours' states, so their weight in the filled states can be too high.", "These states are calculated without spin–orbit coupling, which would split Ba 5p and Cs 5p.", "The remaining notes are on the crystal's structure and ground state.", "r²SCAN+U can choose the wrong magnetic order, or give one to a crystal that really has none."], "caution": "The crystal's structure or ground state is in some doubt; see the notes after the results.", "values": {"filled_shells": {"Cs 5p": {"electrons_per_atom": 5.9, "centre_eV": -8.69, "lower_mark_eV": -9.6, "upper_mark_eV": -8.1}, "Ba 5p": {"electrons_per_atom": 5.9, "centre_eV": -11.46, "lower_mark_eV": -11.8, "upper_mark_eV": -10.5}, "Pu 6d": {"electrons_per_atom": 1.7, "centre_eV": -2.57, "lower_mark_eV": -6.0, "upper_mark_eV": -2.0}, "Pu 5f": {"electrons_per_atom": 4.6, "centre_eV": -1.57, "lower_mark_eV": -2.5, "upper_mark_eV": -0.2}, "O 2p": {"electrons_per_atom": 5.1, "centre_eV": -1.78, "lower_mark_eV": -2.8, "upper_mark_eV": -0.8}}, "shares_within_0.3_eV_of_the_valence_band_top_percent": {"O 2p": 54, "Pu 5f": 39, "Ba 5d": 2, "the rest": 5}, "shares_within_0.3_eV_of_the_conduction_band_bottom_percent": {"Pu 5f": 85, "O 2p": 7, "Ba 5d": 3, "the rest": 5}, "shares_of_the_highest_filled_state_percent": {"O 2p": 60, "Pu 5f": 35, "Ba 5d": 1, "the rest": 4}, "shares_of_the_lowest_empty_state_percent": {"Pu 5f": 95, "Ba 5d": 3, "O 2p": 1, "the rest": 1}, "other_spins_edge_below_the_valence_band_top_eV": 0.75, "other_spins_edge_above_the_conduction_band_bottom_eV": 0.39, "top_and_bottom_have_opposite_spins": false}, "structure": {"cell": {"a": 6.658, "b": 11.52, "c": 7.146, "beta": 107.78}, "sites": [["Cs", "2a", 0, 0, 0], ["Cs", "4g", 0, 0.3334, 0], ["Ba", "4h", 0, 0.1665, 0.5], ["Pu", "2d", 0, 0.5, 0.5], ["O", "4i", 0.2852, 0, 0.6802], ["O", "8j", 0.1952, 0.3635, 0.6742]], "relaxed_in": "r²SCAN+U (U = 1 eV on Pu)", "starting_structure": "a calculated one from the Alexandria database"}, "ground_state": {"method": "r²SCAN+U", "program": "dft", "energy_above_hull_meV_per_atom": 0, "magnetic_order": "ferromagnetic", "kind_of_order_is_decided_in_this_method": false}, "notes_on_the_results": {"notes": ["The highest energy at which Cs 5p holds most of the states is −7.91 eV, and the next band begins 4.85 eV above that. The highest energy at which Ba 5p holds most of the states is −11.06 eV, and the next band begins 1.20 eV above that.", "The remaining notes are on the crystal's structure and ground state.", "The ground state's moments on plutonium are the spins alone, without the orbital moments that spin–orbit coupling brings. The real moments on plutonium, and their order, may be quite different, or they may vanish.", "The magnetic order is undecided, since the lowest states are too close to rank with confidence.", "The gap depends on the order: in r²SCAN+U and on the same k-points, another state, with opposed spins and no net moment, has a gap that is 0.07 eV wider.", "The electrons with a U may settle in several states, and this is the lowest that a search found in this cell."]}, "run_times": {"this_property": ["r²SCAN+U single point with density of states, 2 runs (12 atoms, 100 k-points, 800-point k-mesh for the density of states, spin-polarised): 49 to 63 s each on 16 vCPUs (AMD EPYC).", "Of these, the runs added for the analysis of the shells (methods run: r²SCAN+U) used 17 vCPU-minutes.", "Of these, the runs added for the analysis of the band edges (methods run: r²SCAN+U) used 13 vCPU-minutes.", "A calculation may also rest on runs that weren't added for it."]}}